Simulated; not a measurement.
{"series": "Core levels of the products of the adsorption of the chlorosilanes on Ru(0001), with a quarter layer of O in hcp hollows (2×2)", "what_changes": "the number of Cl", "about": "These values are gathered from the members' own records, and the series may have further members that aren't given here. A pair of members is compared in the methods that have both. The methods disagree on it if two put it in opposite orders, each by more than any stated margin, and it's otherwise too close to tell if one is within that margin. Signs are counted likewise. A percentage is null where the mean size is within the margin. Agreement between methods doesn't show that they're right.", "quantities": [{"quantity": "Si 2p3/2 binding energy from the Fermi level, in eV", "methods_and_checks": ["Plane-wave PAW DFT in VASP 6.6.1, as the difference of total energies with and without a core hole, corrected on a surface for the hole's periodic images. Each functional takes the same structure, which r²SCAN+rVV10 in our DFT code relaxed, mostly from a learned potential's proposal. Each element's binding energies are tied to one measured line, so the functionals' agreement on their size shows little, and it's their changes between members that test them. The runs have a frozen core, and on our test molecules r²SCAN's 2p shifts of Al, Si, P and S were on average 6 to 7% larger than all-electron PySCF's, by up to 0.6 eV, and some metals' were off by as large a share or more. A small shift whose initial- and final-state parts nearly cancel can be off by a larger one. A member with unlike atoms of an element gives the sort that its note names. Unless the quantity names an element, that atom can be of another element from one member to the next, as the one that binds comes first. Outside metals each face has its own zero, its vacuum level, so a change of binding energy between faces includes that of their potentials, and spectra wouldn't show it as it stands. Members can differ in their site and coverage, and their own records have the known errors."], "members": [{"member": "SiH4", "note": "2p3/2 of Si in SiH2, bonded to 2 H, and to 3 Ru of the surface; its sort is unchecked against measurements", "r²SCAN": 99.46, "RPBE": 99.52, "PBEsol": 99.58}, {"member": "SiH3Cl", "note": "2p3/2 of Si in ClHSi, bonded to H and Cl, and to O and 2 Ru of the surface; its sort is unchecked against measurements", "r²SCAN": 100.31, "RPBE": 100.32, "PBEsol": 100.33}, {"member": "SiH2Cl2", "note": "2p3/2 of Si in ClHSi, bonded to H and Cl, and to O and Ru of the surface; its sort is unchecked against measurements", "r²SCAN": 100.43, "RPBE": 100.43, "PBEsol": 100.46}, {"member": "SiHCl3", "note": "2p3/2 of Si in Cl2Si, bonded to 2 Cl, and to O and Ru of the surface; its sort is unchecked against measurements", "r²SCAN": 100.65, "RPBE": 100.63, "PBEsol": 100.65}, {"member": "SiCl4", "note": "2p3/2 of Si in Cl2Si, bonded to 2 Cl, and to O and Ru of the surface; its sort is unchecked against measurements", "r²SCAN": 100.8, "RPBE": 100.77, "PBEsol": 100.81}], "agreement": {"margin": 0.1, "all methods": {"on_each_member's_sign": {"agree": 5, "disagree": 0}, "on_each_pair's_order": {"agree": 10, "disagree": 0}}, "RPBE against r²SCAN": {"on_each_member's_sign": {"agree": 5, "disagree": 0}, "on_each_pair's_order": {"agree": 10, "disagree": 0}, "mean_difference": 0.004, "mean_absolute_difference_as_percent_of_the_mean_size": 0.0, "mean_absolute_difference_in_changes_between_members_as_percent_of_their_mean_size": 7.0}, "PBEsol against r²SCAN": {"on_each_member's_sign": {"agree": 5, "disagree": 0}, "on_each_pair's_order": {"agree": 10, "disagree": 0}, "mean_difference": 0.036, "mean_absolute_difference_as_percent_of_the_mean_size": 0.0, "mean_absolute_difference_in_changes_between_members_as_percent_of_their_mean_size": 8.6}}}, {"quantity": "shift of the named atom's line from the free molecule's, in eV", "methods_and_checks": ["Plane-wave PAW DFT in VASP 6.6.1, as the difference of total energies with and without a core hole, corrected on a surface for the hole's periodic images. Each functional takes the same structure, which r²SCAN+rVV10 in our DFT code relaxed, mostly from a learned potential's proposal. Each element's binding energies are tied to one measured line, so the functionals' agreement on their size shows little, and it's their changes between members that test them. The runs have a frozen core, and on our test molecules r²SCAN's 2p shifts of Al, Si, P and S were on average 6 to 7% larger than all-electron PySCF's, by up to 0.6 eV, and some metals' were off by as large a share or more. A small shift whose initial- and final-state parts nearly cancel can be off by a larger one. A member with unlike atoms of an element gives the sort that its note names. Unless the quantity names an element, that atom can be of another element from one member to the next, as the one that binds comes first. Outside metals each face has its own zero, its vacuum level, so a change of binding energy between faces includes that of their potentials, and spectra wouldn't show it as it stands. Members can differ in their site and coverage, and their own records have the known errors."], "members": [{"member": "SiH4", "note": "2p3/2 of Si in SiH2, bonded to 2 H, and to 3 Ru of the surface; counted from free SiH4's Si bonded to 4 H; its sort is unchecked against measurements", "r²SCAN": -2.43, "RPBE": -2.56, "PBEsol": -2.22}, {"member": "SiH3Cl", "note": "2p3/2 of Si in ClHSi, bonded to H and Cl, and to O and 2 Ru of the surface; counted from free SiH3Cl's Si bonded to 3 H and Cl; its sort is unchecked against measurements", "r²SCAN": -2.53, "RPBE": -2.63, "PBEsol": -2.36}, {"member": "SiH2Cl2", "note": "2p3/2 of Si in ClHSi, bonded to H and Cl, and to O and Ru of the surface; counted from free SiH2Cl2's Si bonded to 2 H and 2 Cl; its sort is unchecked against measurements", "r²SCAN": -3.21, "RPBE": -3.24, "PBEsol": -2.98}, {"member": "SiHCl3", "note": "2p3/2 of Si in Cl2Si, bonded to 2 Cl, and to O and Ru of the surface; counted from free SiHCl3's Si bonded to H and 3 Cl; its sort is unchecked against measurements", "r²SCAN": -3.69, "RPBE": -3.67, "PBEsol": -3.43}, {"member": "SiCl4", "note": "2p3/2 of Si in Cl2Si, bonded to 2 Cl, and to O and Ru of the surface; counted from free SiCl4's Si bonded to 4 Cl; its sort is unchecked against measurements", "r²SCAN": -4.19, "RPBE": -4.12, "PBEsol": -3.87}], "agreement": {"margin": 0.1, "all methods": {"on_each_member's_sign": {"agree": 5, "disagree": 0}, "on_each_pair's_order": {"agree": 9, "disagree": 0, "too_close_to_tell": 1}}, "RPBE against r²SCAN": {"on_each_member's_sign": {"agree": 5, "disagree": 0}, "on_each_pair's_order": {"agree": 9, "disagree": 0, "too_close_to_tell": 1}, "mean_difference": -0.034, "mean_absolute_difference_as_percent_of_the_mean_size": 2.2, "mean_absolute_difference_in_changes_between_members_as_percent_of_their_mean_size": 11.1}, "PBEsol against r²SCAN": {"on_each_member's_sign": {"agree": 5, "disagree": 0}, "on_each_pair's_order": {"agree": 9, "disagree": 0, "too_close_to_tell": 1}, "mean_difference": 0.238, "mean_absolute_difference_as_percent_of_the_mean_size": 7.4, "mean_absolute_difference_in_changes_between_members_as_percent_of_their_mean_size": 7.5}}}, {"quantity": "shift from the substrate's own line, of a surface atom that the species has changed, in eV", "methods_and_checks": ["Plane-wave PAW DFT in VASP 6.6.1, as the difference of total energies with and without a core hole, corrected on a surface for the hole's periodic images. Each functional takes the same structure, which r²SCAN+rVV10 in our DFT code relaxed, mostly from a learned potential's proposal. Each element's binding energies are tied to one measured line, so the functionals' agreement on their size shows little, and it's their changes between members that test them. The runs have a frozen core, and on our test molecules r²SCAN's 2p shifts of Al, Si, P and S were on average 6 to 7% larger than all-electron PySCF's, by up to 0.6 eV, and some metals' were off by as large a share or more. A small shift whose initial- and final-state parts nearly cancel can be off by a larger one. A member with unlike atoms of an element gives the sort that its note names. Unless the quantity names an element, that atom can be of another element from one member to the next, as the one that binds comes first. Outside metals each face has its own zero, its vacuum level, so a change of binding energy between faces includes that of their potentials, and spectra wouldn't show it as it stands. Members can differ in their site and coverage, and their own records have the known errors."], "members": [{"member": "SiH4", "note": "3d5/2 of surface Ru bonded to H, O and 9 Ru, and to Si of the species; its sort is unchecked against measurements", "r²SCAN": 0.01, "RPBE": 0.0, "PBEsol": -0.02}, {"member": "SiH3Cl", "note": "3d5/2 of surface Ru bonded to 2 H and 9 Ru, and to Si of the species; its sort is unchecked against measurements", "r²SCAN": -0.2, "RPBE": -0.19, "PBEsol": -0.23}, {"member": "SiH2Cl2", "note": "3d5/2 of surface Ru bonded to H and 9 Ru, and to Si of the species; its sort is unchecked against measurements", "r²SCAN": -0.24, "RPBE": -0.24, "PBEsol": -0.27}, {"member": "SiHCl3", "note": "3d5/2 of surface Ru bonded to H and 9 Ru, and to Si of the species; its sort is unchecked against measurements", "r²SCAN": -0.25, "RPBE": -0.24, "PBEsol": -0.26}, {"member": "SiCl4", "note": "3d5/2 of surface Ru bonded to 9 Ru, and to Si of the species; its sort is unchecked against measurements", "r²SCAN": -0.3, "RPBE": -0.29, "PBEsol": -0.31}], "agreement": {"margin": 0.1, "all methods": {"on_each_member's_sign": {"agree": 4, "disagree": 0, "too_close_to_tell": 1}, "on_each_pair's_order": {"agree": 4, "disagree": 0, "too_close_to_tell": 6}}, "RPBE against r²SCAN": {"on_each_member's_sign": {"agree": 4, "disagree": 0, "too_close_to_tell": 1}, "on_each_pair's_order": {"agree": 4, "disagree": 0, "too_close_to_tell": 6}, "mean_difference": 0.004, "mean_absolute_difference_as_percent_of_the_mean_size": 4.0, "mean_absolute_difference_in_changes_between_members_as_percent_of_their_mean_size": 7.5}, "PBEsol against r²SCAN": {"on_each_member's_sign": {"agree": 4, "disagree": 0, "too_close_to_tell": 1}, "on_each_pair's_order": {"agree": 4, "disagree": 0, "too_close_to_tell": 6}, "mean_difference": -0.022, "mean_absolute_difference_as_percent_of_the_mean_size": 11.0, "mean_absolute_difference_in_changes_between_members_as_percent_of_their_mean_size": 9.0}}}, {"quantity": "Cl 2p3/2 binding energy from the Fermi level, in eV", "methods_and_checks": ["Plane-wave PAW DFT in VASP 6.6.1, as the difference of total energies with and without a core hole, corrected on a surface for the hole's periodic images. Each functional takes the same structure, which r²SCAN+rVV10 in our DFT code relaxed, mostly from a learned potential's proposal. Each element's binding energies are tied to one measured line, so the functionals' agreement on their size shows little, and it's their changes between members that test them. The runs have a frozen core, and on our test molecules r²SCAN's 2p shifts of Al, Si, P and S were on average 6 to 7% larger than all-electron PySCF's, by up to 0.6 eV, and some metals' were off by as large a share or more. A small shift whose initial- and final-state parts nearly cancel can be off by a larger one. A member with unlike atoms of an element gives the sort that its note names. Unless the quantity names an element, that atom can be of another element from one member to the next, as the one that binds comes first. Outside metals each face has its own zero, its vacuum level, so a change of binding energy between faces includes that of their potentials, and spectra wouldn't show it as it stands. Members can differ in their site and coverage, and their own records have the known errors."], "members": [{"member": "SiH3Cl", "note": "2p3/2 of Cl in ClHSi, bonded to Si, and to Ru of the surface; its sort is unchecked against measurements", "r²SCAN": 198.94, "RPBE": 198.98, "PBEsol": 198.99}, {"member": "SiH2Cl2", "note": "2p3/2 of Cl, bonded to 3 Ru of the surface; its sort is unchecked against measurements", "r²SCAN": 198.53, "RPBE": 198.61, "PBEsol": 198.68}, {"member": "SiHCl3", "note": "2p3/2 of Cl, bonded to 3 Ru of the surface; its sort is unchecked against measurements", "r²SCAN": 198.64, "RPBE": 198.72, "PBEsol": 198.8}, {"member": "SiCl4", "note": "2p3/2 of Cl, bonded to 3 Ru of the surface; its sort is unchecked against measurements", "r²SCAN": 198.42, "RPBE": 198.52, "PBEsol": 198.59}], "agreement": {"margin": 0.1, "all methods": {"on_each_member's_sign": {"agree": 4, "disagree": 0}, "on_each_pair's_order": {"agree": 5, "disagree": 0, "too_close_to_tell": 1}}, "RPBE against r²SCAN": {"on_each_member's_sign": {"agree": 4, "disagree": 0}, "on_each_pair's_order": {"agree": 5, "disagree": 0, "too_close_to_tell": 1}, "mean_difference": 0.075, "mean_absolute_difference_as_percent_of_the_mean_size": 0.0, "mean_absolute_difference_in_changes_between_members_as_percent_of_their_mean_size": 10.8}, "PBEsol against r²SCAN": {"on_each_member's_sign": {"agree": 4, "disagree": 0}, "on_each_pair's_order": {"agree": 5, "disagree": 0, "too_close_to_tell": 1}, "mean_difference": 0.133, "mean_absolute_difference_as_percent_of_the_mean_size": 0.1, "mean_absolute_difference_in_changes_between_members_as_percent_of_their_mean_size": 22.2}}}]}